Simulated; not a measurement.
{"formula": "RbZn2(BO3)Cl2", "space_group": "R32", "property": "point defect", "of": {"defect": "Be on B's site"}, "method": {"name": "HSE06 supercell at one k-point, with the atoms held where r²SCAN left them after a search in PBEsol, and corrected for its size", "program": "VASP 6.6.1, with our DFT code for the band gap and the permittivities, and pydefect 0.10.1 for the correction", "known_error": "Only two deep acceptors' levels were checked, which were 0.06 and 0.13 eV deeper than measured; it binds localised holes less deeply than our study in r²SCAN, by up to 2 eV in the widest gaps."}, "notes": ["Charges from +1 to −1 were calculated, in a supercell of 54 atoms whose images lie 9.9 Å apart. There, at one mean-value k-point, away from Γ, VASP relaxed nine defect structures with PBEsol, and then, with r²SCAN, the best at each charge that the defect held. A relaxation stops, often at its first step in the second functional, once it is predicted to gain under 4 meV more in the first or 8 meV in the second, and that gain is counted. One that runs out of steps may have up to 50 meV left. The size correction (after Kumagai and Oba) uses a static permittivity of 4.5 to 5.2 by axis.", "Only the nearest neighbours are listed, so longer bonds may be left out.", "The remaining notes are on the crystal's structure and ground state.", "The gap in r²SCAN is typically 20 to 30% too narrow, by our tests."], "caution": "Some of these results are doubtful; see the notes after them.", "values": {"host_band_gap_eV": 5.61, "stable_charges": [0, -1], "further_charges_may_be_stable": true, "transition_levels": [{"charges": "0/-1", "above_valence_band_eV": 1.3, "below_conduction_band_eV": 4.31}]}, "structure": {"cell": {"a": 4.972, "c": 27.379}, "sites": [["Rb", "3a", 0, 0, 0], ["Zn", "6c", 0, 0, 0.1926], ["B", "3b", 0, 0, 0.5], ["O", "9e", 0.7236, 0, 0.5], ["Cl", "6c", 0, 0, 0.275]], "relaxed_in": "r²SCAN", "starting_structure": "a calculated one from the Open Quantum Materials Database"}, "ground_state": {"method": "r²SCAN", "program": "our DFT code", "energy_above_hull_meV_per_atom": 0, "magnetic_order": "none"}, "notes_on_the_results": {"notes": ["VASP then ran HSE06 on three of the defect's structures and on the perfect cell, with the atoms held. Those are the states that were stable in r²SCAN or might become so, and the hybrid hasn't tested any other charge. The valence-band top is the perfect cell's highest level, moved by r²SCAN's step from its k-point to the true top, and the gap of 5.6 eV is HSE06's by our DFT code.", "As the Fermi level rises through the gap, the defect's charge goes from 0 to −1. (0/−1) lies 1.30 eV above the valence-band top and 4.31 eV below the conduction-band bottom. No positive state was found to be stable in the gap (but no starting structure put a second hole into the first one's distortion).", "Counting from the valence-band top, the study from r²SCAN's energies, in the same gap, has (0/−1) at 2.10 eV. That study's energy at a charge of 0 isn't plain r²SCAN's, whose self-interaction tends to spread a carrier. The trapped hole's energy is taken from its orbital, as calculated in the same structure without that carrier.", "At a charge of −1, it has 3 O at 1.51 Å, where B had 3 O at 1.37 Å. At a charge of 0, with one unpaired electron and 72% of the atoms' spin on one O, it has 3 O at 1.48 to 1.60 Å, where B had 3 O at 1.37 Å.", "With self-interaction taken out, the study in r²SCAN traps a hole 2.10 eV from the valence-band top, at a charge of 0. Methods can differ by half an eV or more on such a carrier, even on one structure.", "HSE06 often makes so wide a gap too narrow, by a few tenths of an eV or, in the widest, by over 2 eV, so levels may lie further from one edge or both than is given, and one just inside the true gap may be missed."]}, "run_times": {"this_property": ["Our DFT code, r²SCAN single point (9 atoms, 49 k-points): 8 s on 4 vCPUs (AMD EPYC).", "Our DFT code, HSE06 single point with band energies (9 atoms, 32 k-points, bands at 1 k-point): 23 s on 16 vCPUs (AMD EPYC).", "Our DFT code, r²SCAN single point with band energies (9 atoms, 108 k-points, bands at 4 k-points): 10 s on 4 vCPUs (AMD EPYC).", "Our DFT code, r²SCAN DFPT Γ-point phonons, permittivity and Born charges with their ground state (9 atoms, 49 k-points, further k-points of its own for the field's response): 23 s on 16 vCPUs (AMD EPYC).", "pydefect, finite-size charge corrections, 14 runs: 2 to 4 s each on 4 vCPUs (AMD EPYC), summing to 40 s.", "Its runs, timed or not, include those on the perfect crystal, and the semilocal search for the defect's structures."]}}